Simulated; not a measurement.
{"formula": "La2IrPt3Ge4", "space_group": "P-4m2", "property": "Mössbauer parameters", "of": {"nucleus": "193Ir"}, "method": {"name": "r²SCAN", "program": "dft", "known_error": "These runs use the DFT code's usual PAW data, as the ground state did."}, "notes": ["The hyperfine field rests on the calculated magnetic order, leaves out its orbital and dipolar parts, which can be as large, and isn't given as a value. It has hardly been tested at this nucleus, and may be several times off.", "Spin–orbit coupling is left out, which can move the gradients at and beside Ir and Pt. In our tests it moved some heavy elements' by next to nothing, and Bi's in Bi₂Se₃ by over half.", "The gradients are those of the magnetic state, whose order, uneven filling of the orbitals or slight distortion can give a site a gradient or an asymmetry that the structure's symmetry forbids."], "caution": "The crystal's structure or ground state is in some doubt; see the notes after the results.", "values": {"sites": {"Ir": {"isomer_shift_mm_per_s": -0.54, "quadrupole_splitting_mm_per_s": -2.01, "Vzz_1e21_V_per_m2": -13.0, "asymmetry": 0, "Vzz_axis": "along c", "contact_hyperfine_field_T": null}}}, "structure": {"cell": {"a": 4.328, "c": 10.245}, "sites": [["La", "2g", 0, 0.5, 0.2547], ["Ir", "1a", 0, 0, 0], ["Pt", "1b", 0.5, 0.5, 0], ["Pt", "2g", 0, 0.5, 0.6262], ["Ge", "1c", 0.5, 0.5, 0.5], ["Ge", "1d", 0, 0, 0.5], ["Ge", "2g", 0, 0.5, 0.8703]], "relaxed_in": "r²SCAN", "starting_structure": "a calculated one from the Alexandria database"}, "ground_state": {"method": "r²SCAN", "program": "dft", "energy_above_hull_meV_per_atom": 28, "magnetic_order": "ferromagnetic", "kind_of_order_is_decided_in_this_method": false}, "notes_on_the_results": {"notes": ["The parameters are for atoms at rest. Velocities are for the γ ray of 73 keV. The splitting has the sign of eQVzz, for the ground level's tabulated quadrupole moment Q of +751 mb (Stone, IAEA, INDC(NDS)-0833, 2021).", "At Ir the calculation gives a contact hyperfine field of +29.0 T, counted as positive along the crystal's net spin moment.", "By Löwdin's projections in the DFT code, Ir's d orbitals hold 8.08 electrons, and dxy + dx²−y² − (dxz + dyz)/2 − dz² is −0.17, with z along the axis of Vzz. These counts move charge from anions to cations, so they compare only between sites with like neighbours, and to about 0.03 electron. A positive imbalance makes Vzz more positive, but uneven p orbitals, which aren't counted, often outweigh it.", "The isomer shift is against Ir metal, from the density at the nucleus by a straight line that is fitted to the measured shifts of 7 sites. So few sites make the known error itself unsure, and five of them are complex ions, which we calculated in salts of our own choice.", "The remaining notes are on the crystal's structure and ground state.", "The magnetic order is undecided, since the lowest states are too close to rank with confidence. DFT often gives a metal weak moments that the real one lacks, so this one's may not be real.", "Spin–orbit coupling takes the ground state's largest spin moment from 0.18 to 0.12 μB."]}, "run_times": {"this_property": ["r²SCAN single point with electric field gradients (10 atoms, 2,048 k-points, spin-polarised): 4.7 min on 16 vCPUs (Intel Xeon).", "r²SCAN single point with electric field gradients on a coarser k-mesh as a check (10 atoms, 968 k-points, spin-polarised): 4.2 min on 4 vCPUs (Intel Xeon).", "r²SCAN single point (10 atoms, 512 k-points, spin-polarised): 51 s on 16 vCPUs (AMD EPYC).", "Together these used 1.8 vCPU-hours."]}}